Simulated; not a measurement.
{"formula": "Hf6AuAl2", "space_group": "P-62m", "property": "orbital make-up of the electronic states", "method": {"name": "r²SCAN, with Löwdin's projections of the states", "program": "our DFT code", "known_error": "In our tests on 61 crystals, our DFT code and VASP agreed within 0.05 eV on a centre and 1 point on a share nine times in ten, but another choice of orbitals often changes a share by 10 to 60% of itself, and typically moves a centre by 0.1 eV, or by 0.3 for an early metal's d and 0.7 for a metal's p."}, "notes": ["Our DFT code projects the states on free atoms' orbitals, made orthogonal by Löwdin's method, and our own script averages over energy, so counts and shares are approximate.", "A shell's centre is the mean energy of the middle 80% of its filled states, over all its element's atoms, and its marks are the means around their 10% and 90% points. Its count includes its share of the bonds, so a formally empty shell has one too.", "Energies are from the Fermi level, and states are counted down to −12 eV, or −17 for Hf 5d and Al 3p. A shell may have gaps between its marks, so its centre is a mean and needn't be a level. Weight in a distant band can pull a mark far out, and the centre too.", "Densities of states are of both spins, and are converged to about 5%, except beside narrow peaks and in dips. Those at the Fermi level are averaged over about 0.1 eV, so beside a steep edge they take in its tail.", "The rest of the states lies in shells that aren't named, such as most elements' outer s, or in no orbital, as between the atoms. Most metals' empty p shells aren't projected on, so their neighbours' counts and shares take in part of that weight.", "These states are calculated without spin–orbit coupling, which would split Au 5d and Hf 5d."], "values": {"filled_shells": {"Hf 5d": {"electrons_per_atom": 3.1, "centre_eV": -1.67, "lower_mark_eV": -5.0, "upper_mark_eV": -0.3}, "Au 5d": {"electrons_per_atom": 9.3, "centre_eV": -6.08, "lower_mark_eV": -6.5, "upper_mark_eV": -5.1}, "Al 3p": {"electrons_per_atom": 2.4, "centre_eV": -2.39, "lower_mark_eV": -5.2, "upper_mark_eV": -0.7}}, "states_at_the_fermi_level_per_eV_per_atom": 0.65, "mean_states_per_eV_per_atom_in_ranges_from_the_fermi_level": {"−1.5 to 0 eV": 0.98, "−0.3 to 0 eV": 0.75, "0 to 0.3 eV": 0.63, "0 to 1.5 eV": 0.7}, "shares_at_the_fermi_level_percent": {"Hf 5d": 80, "Al 3p": 6, "Au 5d": 1, "the rest": 12}, "states_at_the_fermi_level_per_eV_per_atom_of_its_element": {"Hf 5d": 0.79, "Au 5d": 0.081, "Al 3p": 0.19}}, "structure": {"cell": {"a": 7.939, "c": 3.358}, "sites": [["Hf", "3f", 0.398, 0, 0], ["Hf", "3g", 0.7256, 0, 0.5], ["Au", "1a", 0, 0, 0], ["Al", "2d", "1/3", "2/3", 0.5]], "relaxed_in": "r²SCAN", "starting_structure": "a calculated one from the Alexandria database"}, "ground_state": {"method": "r²SCAN", "program": "our DFT code", "energy_above_hull_meV_per_atom": 26, "magnetic_order": "none"}, "repeats": [{"of": "the analysis of the shells", "report": ["Our own script projected VASP's r²SCAN states of our DFT code's structure on free atoms' orbitals, made orthogonal by Löwdin's method, so counts and shares are approximate.", "Filled states per atom, of the shells that this analysis covers, with their centre, and in brackets their mean energies around the 10% and the 90% mark: Hf 5d, 3.1 electrons at −1.66 eV (−4.98 to −0.32); Au 5d, 9.4 electrons at −6.10 eV (−6.55 to −5.14); Al 3p, 2.4 electrons at −2.38 eV (−5.12 to −0.69).", "Energies are from the Fermi level, and states are counted down to −12 eV, or −17 for Hf 5d and Al 3p. A shell may have gaps between its marks, and a little weight in a distant band can pull either one far out."]}, {"of": "the analysis of the Fermi level", "report": ["Our own script projected VASP's r²SCAN states of our DFT code's structure on free atoms' orbitals, made orthogonal by Löwdin's method, so counts and shares are approximate.", "States at the Fermi level, per eV and per atom of each element: Hf 5d 0.789, Au 5d 0.079 and Al 3p 0.189. So the states there are 81% Hf 5d, 1% Au 5d, 6% Al 3p and 11% in other orbitals.", "All the states, of both spins, per eV and atom: 0.652 at the Fermi level. Below it they average 0.753 over 0.3 eV and 0.978 over 1.5 eV, and above it 0.636 and 0.706.", "Within 1.5 eV of the Fermi level, and averaged over about 0.1 eV, that density is highest (1.55) at −0.80 eV, and stays above half of that from −1.03 to −0.18 eV. It is lowest (0.50) at +0.75 eV."]}], "notes_on_the_results": {"notes": ["Within 1.5 eV of the Fermi level the density of states, per eV and atom and averaged over about 0.1 eV, is highest (1.56) at −0.80 eV. It stays above half of that from −1.03 to −0.18 eV. Within 1.5 eV of the Fermi level it is lowest (0.49) at +0.75 eV."]}, "run_times": {"this_property": ["Our DFT code, r²SCAN single point with density of states (9 atoms, 275 k-points, 2,000-point k-mesh for the density of states): 31 s on 16 vCPUs (AMD EPYC)."]}}